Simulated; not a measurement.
{"formula": "BaUHfS6", "space_group": "P-31c", "property": "refractive index and optical absorption", "method": {"name": "r²SCAN with spin–orbit coupling, by independent particles, with the shift that would give HSE06's gap without the coupling, and without excitons, local fields or phonons", "program": "dft", "known_error": "In our tests it missed 15 measured gaps of compounds of Tl, Pb or Bi by 0.4 eV on average, mostly too low, and eight refractive indices were 4% too high."}, "notes": ["Each transition is smeared by 0.1 eV, which limits how well an onset is placed.", "The remaining notes are on the crystal's structure and ground state.", "The gap in r²SCAN+rVV10 is typically 20 to 30% too narrow, by our tests.", "With spin–orbit coupling a gap in r²SCAN+rVV10 is usually too narrow, so it needn't be nearer the real one than the gap without."], "caution": "Some of these results are doubtful; see the notes after them.", "structure": {"cell": {"a": 6.631, "c": 13.194}, "sites": [["Ba", "2b", 0, 0, 0], ["U", "2c", "1/3", "2/3", 0.25], ["Hf", "2d", "2/3", "1/3", 0.25], ["S", "12i", 0.002, 0.3878, 0.6373]], "relaxed_in": "r²SCAN+rVV10", "starting_structure": "a calculated one from the Alexandria database"}, "values": {"refractive_index_at_long_wavelengths": 2.49, "electronic_permittivity": 6.18, "refractive_index_at_589_nm": 2.84, "refractive_index_at_589_nm_by_polarisation": {"across c": 2.93, "along c": 2.63}, "birefringence_at_long_wavelengths": 0.185, "birefringence_at_589_nm": 0.303, "abbe_number": null, "onset_of_direct_absorption_at_1_per_μm_eV": 2.17, "onset_above_band_gap_eV": 0.17, "onset_of_direct_absorption_at_10_per_μm_eV": 2.73, "direct_absorption_at_589_nm_per_μm": 0.32, "efficiency_of_an_ideal_solar_cell_0.5_μm_thick_by_direct_absorption_percent": 17.8}, "ground_state": {"method": "r²SCAN+rVV10", "program": "dft", "energy_above_hull_meV_per_atom": 96, "magnetic_order": "none"}, "notes_on_the_results": {"notes": ["Every transition is moved up by 1.06 eV, which without the coupling would make the least direct gap 2.30 eV, as in HSE06. The coupling narrows r²SCAN's least direct gap by 0.20 eV, to 1.03 eV, which the shift makes 2.09 eV. It narrows r²SCAN's band gap by 0.20 eV, and the same change turns the 2.21 eV in HSE06 into 2.00 eV.", "The absorption at 589 nm is rough: near that height above the edge, a sum on this k-mesh without the coupling is up to 170% off the converged absorption. The absorption that is given below without the coupling is the converged one.", "The polarisations' onsets lie close together: their spread, from where one reaches 1 per μm to where all do, is 0.02 eV.", "Up to 9 eV, the mean ε₂, smoothed by 0.1 eV, has peaks of 6.1 at 3.8 eV, 5.6 at 5.4 eV and 5.5 at 6.3 eV.", "Light of 589 nm lies above the direct gap, so the index there is the real part of a complex one, which we haven't tested and which can change fast with the wavelength. The mean index rises by 0.2971 from 656 to 486 nm, for an Abbe number of 6.2, which doesn't count, since the crystal absorbs at or near those wavelengths.", "Sunlight (AM1.5G) offers 14.5 mA/cm² above the band gap of 2.00 eV, of which a film 500 nm thick on a mirror, with no reflection at its front, absorbs 11.4 by direct transitions. With only the radiative loss of a perfect absorber with that gap, a film's efficiency would be 17.8%. That is as uncertain as the absorption near the edge.", "Without the coupling, by the same functional and shift, absorption would reach 1 per μm at 2.48 eV, which is 0.27 eV above its band gap of 2.21 eV; the spread between polarisations would be 0.19 eV; the index at 589 nm would be 2.77; a film's efficiency would be 11.9%.", "With an empty 5f shell, the real absorption can begin far under HSE06's gap. UO₃'s begins about 1 eV under it (Wei et al., Chem. Sci. 16, 6744, 2025), and uranyl salts absorb from 2.5 eV (Skrodzki et al., Sci. Rep. 8, 11629, 2018), though our HSE06 gives UO₂F₂ a gap of 5.0 eV. The shift exceeds the unshifted direct gap with the coupling, so the strength of the absorption near the edge is uncertain. r²SCAN misplaces the f levels of uranium, so the transitions from or to them are unreliable."]}, "run_times": {"this_property": ["r²SCAN single point, 2 runs (18 atoms): 18 s (32 k-points) and 38 s (108 k-points) on 4 vCPUs (Intel Xeon).", "r²SCAN single point with band energies (18 atoms, 32 k-points, bands at 30 k-points): 7 s on 16 vCPUs (AMD EPYC).", "r²SCAN single point with band energies (18 atoms, 32 k-points, bands at 3 k-points): 21 s on 4 vCPUs (Intel Xeon).", "HSE06 single point with band energies (18 atoms, 32 k-points, bands at 2 k-points): 1.9 min on 16 vCPUs (AMD EPYC).", "r²SCAN+SOC single point with band energies (18 atoms, 32 k-points, with a search for the band edges over many further k-points): 14 s on 16 vCPUs (AMD EPYC).", "r²SCAN+SOC single point with independent-particle optics (18 atoms, 48 k-points, 1,296-point k-mesh for the optics, 268 empty bands): 87 min on 32 vCPUs (Intel Xeon).", "r²SCAN single point with independent-particle optics (18 atoms, 48 k-points, 1,296-point k-mesh for the optics, 220 bands): 57 s on 16 vCPUs (AMD EPYC).", "r²SCAN single point with independent-particle optics (18 atoms, 48 k-points, 220 bands, k·p interpolation between the k-points): 79 s on 4 vCPUs (Intel Xeon).", "Together these used 47 vCPU-hours."]}}